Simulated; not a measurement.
{"formula": "Sb8Se3S9", "space_group": "P-1", "property": "spin–orbit splittings at the band edges", "method": {"name": "r²SCAN with spin–orbit coupling", "program": "dft", "known_error": "In our tests on 11 semiconductors with no atom heavier than tellurium, r²SCAN's split-off energies were typically 5% under the measured ones (in Carrier and Wei, arXiv:cond-mat/0403409), while its gaps are usually too narrow, and its spin splittings have had only one test against measurement (Sakano et al., arXiv:1205.3005)."}, "notes": ["The bands, and so the gap, were made self-consistent with spin–orbit coupling, with no atom moved.", "The crystal has an inversion, which with time reversal keeps every level twofold, so no band's spins are split.", "Coordinates of k are in the reciprocal axes of the conventional cell.", "The remaining notes are on the crystal's structure and ground state.", "The gap in r²SCAN+rVV10 is typically 20 to 30% too narrow, by our tests."], "values": {"r²SCAN_gap_without_the_coupling_eV": 1.34, "r²SCAN_gap_with_the_coupling_eV": 1.28, "valence_top_at": "near k = (0, 0.15, −0.46)", "conduction_bottom_at": "near k = (0, 0.37, 0)", "valence_spin_splitting_meV": 0, "valence_spin_splitting_coefficient_α_eV_Å": 0, "conduction_spin_splitting_meV": 0, "conduction_spin_splitting_coefficient_α_eV_Å": 0}, "structure": {"cell": {"a": 7.746, "b": 11.295, "c": 12.222, "alpha": 90.31, "beta": 108.35, "gamma": 90}, "sites": [["Sb", "2i", 0.0511, 0.4671, 0.3536], ["Sb", "2i", 0.113, 0.3342, 0.9701], ["Sb", "2i", 0.1396, 0.8228, 0.5312], ["Sb", "2i", 0.2049, 0.96, 0.1508], ["Sb", "2i", 0.3083, 0.0334, 0.8532], ["Sb", "2i", 0.3606, 0.168, 0.473], ["Sb", "2i", 0.3928, 0.6721, 0.0293], ["Sb", "2i", 0.4448, 0.5336, 0.6462], ["Se", "2i", 0.0186, 0.1958, 0.7832], ["Se", "2i", 0.0961, 0.8691, 0.944], ["Se", "2i", 0.2711, 0.3048, 0.2863], ["S", "2i", 0.0633, 0.0613, 0.3783], ["S", "2i", 0.1461, 0.3757, 0.5458], ["S", "2i", 0.187, 0.5591, 0.1204], ["S", "2i", 0.2284, 0.6893, 0.7044], ["S", "2i", 0.3143, 0.4431, 0.8739], ["S", "2i", 0.3492, 0.6203, 0.4515], ["S", "2i", 0.3983, 0.1231, 0.0468], ["S", "2i", 0.4345, 0.9414, 0.6212], ["S", "2i", 0.4776, 0.8063, 0.2051]], "relaxed_in": "r²SCAN+rVV10", "starting_structure": "an ordered model of a disordered alloy, made by putting other elements into a structure from the Materials Project or the Crystallography Open Database and relaxing it with the learned potential PET-OMat"}, "ground_state": {"method": "r²SCAN+rVV10", "program": "dft", "energy_above_hull_meV_per_atom": 4, "magnetic_order": "none"}, "notes_on_the_results": {"notes": ["Without the coupling, neither edge is a threefold level that lies clear of the other bands, so no split-off energy is given."]}, "run_times": {"this_property": ["r²SCAN single point, 2 runs (40 atoms): 12 s (12 k-points) and 31 s (45 k-points) on 16 vCPUs (AMD EPYC).", "r²SCAN single point with band energies, 5 runs (40 atoms, 12 k-points): from 18 s (bands at 15 k-points) to 62 s (bands at 69 k-points) on 16 vCPUs (AMD EPYC), summing to 3.3 min.", "r²SCAN+SOC single point with band energies (40 atoms, 12 k-points, with a search for the band edges over many further k-points): 82 s on 16 vCPUs (AMD EPYC).", "Together these used 86 vCPU-minutes."]}}